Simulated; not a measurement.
{"formula": "Zn2SnSiN4", "space_group": "Pmn2_1", "property": "point defect", "of": {"defect": "Sn vacancy"}, "method": {"name": "HSE06 supercell at one k-point, with the atoms held where r²SCAN left them after a search in PBEsol, and corrected for its size", "program": "VASP 6.6.1, with our DFT code for the band gap and the permittivities, and pydefect 0.10.1 for the correction", "known_error": "This sort of defect wasn't checked systematically, but donors' levels deeper than 0.1 eV were 0.3 eV from measured ones on average, and anion vacancies' 0.5 eV; it binds localised holes less deeply than our study in r²SCAN, by up to 2 eV in the widest gaps."}, "notes": ["Charges from +4 to −4 were calculated, in a supercell of 64 atoms whose images lie 10.0 Å apart. There, at one mean-value k-point, away from Γ, VASP relaxed 65 defect structures with PBEsol, and then, with r²SCAN, the best at each charge that the defect held. A relaxation stops, often at its first step in the second functional, once it is predicted to gain under 4 meV more in the first or 8 meV in the second, and that gain is counted. One that runs out of steps may have up to 50 meV left. The size correction (after Kumagai and Oba) uses a static permittivity of 9.6 to 11.1 by axis.", "At a charge of −2 or above, the vacancy's holes can bond the anions around it in many ways. So further starting structures brought those anions together, or moved one towards the empty site. The most promising new structures, if any, were also relaxed in r²SCAN, and count where it finds them clearly lower. A still lower one isn't ruled out.", "Each charge's spin was chosen at a k-point that splits degenerate levels, and in PBEsol unless another came close there, so a higher one may be the true one. Only the nearest neighbours are listed, so longer bonds may be left out.", "The remaining notes are on the crystal's structure and ground state.", "The gap in r²SCAN is typically 20 to 30% too narrow, by our tests."], "caution": "Some of these results are doubtful; see the notes after them.", "values": {"host_band_gap_eV": 2.55, "stable_charges": null, "transition_levels": [{"charges": "+3/+2", "above_valence_band_eV": null, "below_conduction_band_eV": null}, {"charges": "+2/-1", "above_valence_band_eV": null, "below_conduction_band_eV": null}, {"charges": "-1/-2", "above_valence_band_eV": null, "below_conduction_band_eV": null}, {"charges": "-2/-3", "above_valence_band_eV": 2.06, "below_conduction_band_eV": 0.5}]}, "structure": {"cell": {"a": 6.348, "b": 5.623, "c": 5.256}, "sites": [["Zn", "4b", 0.2486, 0.1654, 0], ["Sn", "2a", 0, 0.347, 0.5001], ["Si", "2a", 0, 0.6733, 0.0013], ["N", "2a", 0, 0.3771, 0.8934], ["N", "2a", 0, 0.6765, 0.3331], ["N", "4b", 0.2246, 0.8224, 0.8881]], "relaxed_in": "r²SCAN", "starting_structure": "a calculated one from the Alexandria database"}, "ground_state": {"method": "r²SCAN", "program": "our DFT code", "energy_above_hull_meV_per_atom": 21, "magnetic_order": "none"}, "notes_on_the_results": {"notes": ["VASP then ran HSE06 on nine of the defect's structures and on the perfect cell, with the atoms held. Those are the states that were stable in r²SCAN or might become so, and the hybrid hasn't tested any other charge. The valence-band top is the perfect cell's highest level, moved by r²SCAN's step from its k-point to the true top, and the gap of 2.6 eV is HSE06's by our DFT code. These values leave out spin–orbit coupling, which hardly changes the ground state's gap.", "The study in r²SCAN has these doubts. The closed shell at a charge of 0 came out unstable beside a stable open one, from whose structure it wasn't started. So a lower form or spin of it may have been missed, and its energy and levels aren't settled. That charge may be the lowest in mid-gap, so the energy there isn't settled. With the Fermi level at the valence-band top, Si on Sn's site and a distant vacancy of Si together may cost less, so there this vacancy may turn into such a pair. With the Fermi level at the conduction-band bottom, Zn on Sn's site and a distant vacancy of Zn together cost 2.3 eV less, so there this vacancy may turn into such a pair. The hybrid ran only on its structures, so a level beside a charge of 0 isn't settled here either.", "A hybrid can put a charge's structures and spins in another order than r²SCAN does, and tends to favour bonds between anions. So any other one that r²SCAN had relaxed was to be repeated too, if by r²SCAN's differences of energy it would come within 0.2 eV of being stable in HSE06, within 0.5 eV at a charge that HSE06 hadn't yet run, or within 0.8 eV where it has more such bonds than r²SCAN's choice. That added two runs, at a charge of +2 and 0, but none of them changes the stable states.", "The level (−2/−3) lies 2.06 eV above the valence-band top and 0.50 eV below the conduction-band bottom.", "At a charge of −3, with one unpaired electron and 77% of the atoms' spin on one N, its 4 nearest N (at first 2.05 to 2.08 Å away) move by 0.1 to 0.6 Å outwards. At a charge of −2, with two unpaired electrons and 81% of the atoms' spin on three N, its 4 nearest N (at first 2.05 to 2.08 Å away) move by 0.1 to 0.5 Å outwards. At a charge of −1, with three unpaired electrons and 81% of the atoms' spin on four N, its 4 nearest N (at first 2.05 to 2.08 Å away) move about 0.2 Å outwards. At a charge of +2, one N atom nearby moves 2.3 Å, into the empty site, and then has 2 N at 1.33 to 1.44 Å. At a charge of +3, with one unpaired electron and 81% of the atoms' spin on one N, one N atom nearby moves 2.3 Å, into the empty site, and then has 2 N at 1.31 to 1.38 Å.", "At a charge of 0, HSE06 leaves a force of 1.7 eV/Å, net of any in the perfect cell, on an atom of a localised state that misses being stable by 0.16 eV, so that state might gain up to some tenths of an eV by relaxing.", "HSE06 often makes so wide a gap too narrow, by a few tenths of an eV or, in the widest, by over 2 eV, so levels may lie further from one edge or both than is given, and one just inside the true gap may be missed.", "Separate calculations, on this crystal or similar ones, suggest that, at a charge of +2, +1, 0 or −4, the vacancy may have a lower structure than this search found. So the values that this is estimated to change most aren't given, and others may be off by some tenths of an eV. The other values and notes are for the structures that were found, which may persist behind a barrier that wasn't calculated."]}, "run_times": {"this_property": ["Our DFT code, r²SCAN single point (16 atoms, 48 k-points): 18 s on 4 vCPUs (Intel Xeon Platinum 8124M).", "Our DFT code, HSE06 single point (16 atoms, 54 k-points): 41 s on 16 vCPUs (AMD EPYC).", "Our DFT code, r²SCAN single point with band energies (16 atoms, 108 k-points, bands at 4 k-points): 18 s on 4 vCPUs (AMD EPYC).", "Our DFT code, r²SCAN DFPT Γ-point phonons, permittivity and Born charges with their ground state (16 atoms, 96 k-points, further k-points of its own for the field's response): 69 s on 16 vCPUs (AMD EPYC).", "pydefect, finite-size charge corrections, 83 runs: 2 to 3 s each on 4 vCPUs, summing to 3.0 min.", "Its runs, timed or not, include those on the perfect crystal, and the semilocal search for the defect's structures."]}}